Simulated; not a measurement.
{"formula": "PdSe8Cl2", "space_group": "Pbca", "property": "refractive index and optical absorption", "method": {"name": "r²SCAN+rVV10 by independent particles, moved to HSE06's gap, without excitons, local fields, phonons or spin–orbit coupling", "program": "dft", "known_error": "In our tests on 54 crystals with direct gaps over 1.2 eV, it missed the refractive index measured below the gap by 3% on average, while Abbe numbers were about a quarter too high, and absorption near the edge was often only half the measured."}, "notes": ["Local fields would lower the index and the absorption most for light polarised perpendicular to its layers. In our tests on four layered semiconductors, that index less the one within the layers was 0.2 to 0.6 too high, so a large birefringence may be half the real one, and a small one many times too small or of the wrong sign.", "The onsets share the error of HSE06's gap. We have no test on such crystals, and in our tests on nine compounds of Pd, Pt or Ir without moments, none an oxide, fluoride or chloride, HSE06 missed the measured gap by 0.3 eV on average, either way.", "Coordinates of k are in the reciprocal axes of the conventional cell.", "The remaining notes are on the crystal's structure and ground state.", "In our tests on compounds of Rh, Ir, Pd, Pt or Au with oxygen or a halogen, the gap in r²SCAN+rVV10 was typically 30 to 50% narrower than HSE06's, which may itself be too wide."], "structure": {"cell": {"a": 8.991, "b": 13.67, "c": 9.638}, "sites": [["Pd", "4a", 0, 0, 0], ["Se", "8c", 0.0881, 0.1257, 0.3802], ["Se", "8c", 0.0893, 0.2261, 0.1873], ["Se", "8c", 0.1226, 0.5267, 0.1558], ["Se", "8c", 0.2048, 0.1155, 0.0195], ["Cl", "8c", 0.1011, 0.6107, 0.6555]], "relaxed_in": "r²SCAN+rVV10", "starting_structure": "a calculated one from the Materials Project"}, "values": {"refractive_index_at_long_wavelengths": 2.68, "electronic_permittivity": 7.18, "refractive_index_at_589_nm": 3.09, "refractive_index_at_589_nm_by_polarisation": {"along a": 3.17, "along b": 3.12, "along c": 2.97}, "birefringence_at_long_wavelengths": 0.095, "birefringence_at_589_nm": 0.2, "abbe_number": null, "onset_of_direct_absorption_at_1_per_μm_eV": 2.34, "onset_above_band_gap_eV": 0.13, "onset_of_direct_absorption_at_10_per_μm_eV": 2.51, "direct_absorption_at_589_nm_per_μm": 0, "efficiency_of_an_ideal_solar_cell_0.5_μm_thick_by_direct_absorption_percent": 14.9}, "ground_state": {"method": "r²SCAN+rVV10", "program": "dft", "energy_above_hull_meV_per_atom": 0, "magnetic_order": "none"}, "notes_on_the_results": {"notes": ["Every transition is moved up by 0.73 eV, which makes the least direct gap 2.30 eV, as in HSE06. The band gap in HSE06 is 2.21 eV, and without phonons nothing is absorbed between the two.", "The transition across r²SCAN+rVV10's least direct gap, at a point near k = (0.2, 0, 0.2), is weak: its Kane energy 2|p|²/m is 0.03 eV, as a mean over polarisations (0.00 along a, 0.09 along b and 0.00 along c). The first transition at that point whose mean Kane energy is 1 eV or more lies 1.01 eV higher.", "The polarisations' onsets lie close together: their spread, from where one reaches 1 per μm to where all do, is 0.06 eV.", "Up to 9 eV, the mean ε₂, smoothed by 0.1 eV, has peaks of 4.8 at 2.7 eV, 9.3 at 4.2 eV and 9.4 at 5.1 eV.", "The mean index rises by 0.7003 from 656 to 486 nm, for an Abbe number of 3.0, which doesn't count, since the crystal absorbs at or near those wavelengths.", "Sunlight (AM1.5G) offers 10.5 mA/cm² above the band gap of 2.21 eV, of which a film 500 nm thick on a mirror, with no reflection at its front, absorbs 8.5 by direct transitions. With only the radiative loss of a perfect absorber with that gap, a film's efficiency would be 14.9%."]}, "run_times": {"this_property": ["HSE06 single point with band energies (44 atoms, 4 k-points, bands at 8 k-points): 56 s on 32 vCPUs (AMD EPYC).", "r²SCAN+rVV10 single point with independent-particle optics (44 atoms, 18 k-points, 551 bands, k·p interpolation between the k-points): 68 s on 16 vCPUs (AMD EPYC).", "r²SCAN+rVV10 single point with independent-particle optics (44 atoms, 18 k-points, 1 k-point for the optics, 98 empty bands): 56 s on 16 vCPUs (AMD EPYC).", "Together these used 63 vCPU-minutes."]}}